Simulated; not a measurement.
{"formula": "Sc3AuO", "space_group": "I4/mcm", "property": "relaxed structure and formation energy", "method": {"name": "r²SCAN", "program": "our DFT code", "known_error": "On compounds other than oxides and halides in our tests, it missed measured formation enthalpies by 0.06 eV per atom and volumes by 1.6% on average. Its competing phases and elements may have used any of our builds. Put on one zero, their energies agreed within 0.13 meV per atom in nine of ten, but about one magnetic run in fifty ended in another state."}, "notes": ["A learned potential took the relaxation's first steps, and DFT finished it. No distortion of lower symmetry was looked for, except any that an order of spins or orbitals brings, so the crystal may be unstable against one.", "The values with spin–orbit coupling rest on a further run, with no atom moved. All the others leave it out. In our tests on six compounds, our DFT code and VASP differed by 0.01 eV per atom on average in the coupling's effect on the formation energy.", "The hull is built from a list of measured and predicted phases of these elements, in the same method. Most of those were relaxed by a learned potential and then loosely by DFT, which in a few left the potential's cell as it was.", "In our tests the cohesive energies of 22 transition metals missed by 0.4 eV per atom on average, and a compound carries its elements' errors in proportion.", "The states at the Fermi level are averaged over about 0.1 eV.", "A label such as Sc1 counts that element's sites, in the structure's order.", "The formation energy is relative to hcp Sc (ferromagnetic in r²SCAN, unlike the real metal; the moments lower that metal by about 40 meV per Sc atom), fcc Au and O₂ molecules.", "Our list of phases has no other structure of this formula, so none was compared."], "values": {"formation_energy_eV_per_atom": -1.787, "energy_above_hull_meV_per_atom": 0, "cohesive_energy_eV_per_atom": 5.46, "band_gap_eV": 0.0, "states_at_fermi_level_per_eV_per_atom": 0.25, "unenhanced_sommerfeld_coefficient_mJ_per_K2_per_mol_of_atoms": 0.58, "density_g_per_cm3": 6.97, "volume_Å3_per_atom": 16.58, "magnetic_order": "none", "formation_energy_with_spin_orbit_eV_per_atom": -1.81, "band_gap_with_spin_orbit_eV": 0.0, "states_at_fermi_level_with_spin_orbit_per_eV_per_atom": 0.25, "dimensions_of_bonding": 3, "is_polar": false, "nearest_neighbours_Å": {"Sc–O": 2.21, "Sc–Au": 2.81}, "neighbours": {"Sc1": "2 O at 2.21 Å (180° apart), 4 Au at 3.06 Å and 8 Sc at 3.13 Å", "Sc2": "2 O at 2.21 Å (157° apart), 4 Au (2 at 2.81 and 2 at 3.42 Å) and 9 Sc (4 at 3.12, 4 at 3.13 and 1 at 3.45 Å)", "Au": "12 Sc (4 at 2.81, 4 at 3.06 and 4 at 3.42 Å)", "O": "6 Sc at 2.21 Å [OSc₆ octahedron]"}, "lowest_mixture_of_other_formulas": [{"formula": "Sc2Au", "space_group": "Pnma", "share_of_atoms": 0.6, "formation_energy_eV_per_atom": -0.715, "structure_is_from": "the Materials Project"}, {"formula": "Sc2O3", "space_group": "Ia-3", "share_of_atoms": 0.333, "formation_energy_eV_per_atom": -3.857, "structure_is_from": "the Materials Project"}, {"formula": "Sc", "share_of_atoms": 0.067}], "energy_above_that_mixture_meV_per_atom": -72}, "structure": {"cell": {"a": 6.121, "c": 8.853}, "sites": [["Sc", "4a", 0, 0, 0.25], ["Sc", "8h", 0.1991, 0.6991, 0], ["Au", "4b", 0, 0.5, 0.25], ["O", "4c", 0, 0, 0]], "relaxed_in": "r²SCAN", "before_relaxation": {"source": "a calculated one from the Open Quantum Materials Database", "space_group": "I4/mcm", "cell": {"a": 6.141, "c": 8.901}, "sites": [["Sc", "4a", 0, 0, 0.25], ["Sc", "8h", 0.1989, 0.6989, 0], ["Au", "4b", 0, 0.5, 0.25], ["O", "4c", 0, 0, 0]]}}, "notes_on_the_results": {"notes": ["The relaxed crystal is itself among the listed phases, one from OQMD.", "No lower state came from starting with parallel or opposed spins.", "Its electrons could fill whole bands, but these overlap the next by at least 0.75 eV."]}, "run_times": {"relaxation_and_ground_state": ["The learned potential PET-MAD, first guess at the structure, which DFT may not use (10 atoms): 11 s on 4 vCPUs (Intel Xeon).", "Our DFT code, r²SCAN single point, 10 runs: from 8 s (10 atoms, 6×6×6 k-mesh, light settings) to 31 s (20 atoms, 100 k-points, spin-polarised, light settings) on 4 vCPUs (AMD EPYC), summing to 2.8 min.", "Our DFT code, r²SCAN single point, 2 runs (20 atoms, 108 k-points, spin-polarised, light settings): 14 s each on 16 vCPUs (AMD EPYC).", "Our DFT code, r²SCAN relaxation (10 atoms, 6×6×6 k-mesh, 6 steps): 19 s on 4 vCPUs (AMD EPYC).", "Our DFT code, r²SCAN single point with band energies (10 atoms, 7×7×7 k-mesh, bands at 145 k-points): 8 s on 16 vCPUs (AMD EPYC).", "Our DFT code, r²SCAN single point with density of states (10 atoms, 5×5×5 k-mesh, 10×10×10 k-mesh for the density of states): 16 s on 4 vCPUs (AMD EPYC).", "Our DFT code, r²SCAN+SOC single point with density of states (10 atoms, 5×5×5 k-mesh, 10×10×10 k-mesh for the density of states): 17 s on 16 vCPUs (AMD EPYC).", "Together these used 28 vCPU-minutes."]}}